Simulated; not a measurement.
{"formula": "CsGeBr3", "space_group": "Pm-3m", "property": "electric field gradients and quadrupole couplings", "method": {"name": "r²SCAN+rVV10", "program": "dft", "known_error": "In our tests on 74 crystals, 83 quadrupole couplings of various elements lay typically 10% from the measured ones, and within 25% four times in five, though small ones can be far off."}, "notes": ["The gradients are for atoms at rest. Vzz is the tensor's principal value of largest size. A coupling is the size of eQVzz/h, for the isotope's tabulated quadrupole moment Q (Stone, IAEA, INDC(NDS)-0833, 2021).", "The remaining notes are on the crystal's structure and ground state.", "A real form can lie above another if it is made at high pressure or temperature. DFT can also misrank two forms, as r²SCAN puts rutile above anatase, and hcp Co above bcc."], "caution": "The crystal's structure or ground state is in some doubt; see the notes after the results.", "structure": {"cell": {"a": 5.493}, "sites": [["Cs", "1a", 0, 0, 0], ["Ge", "1b", 0.5, 0.5, 0.5], ["Br", "3c", 0, 0.5, 0.5]], "relaxed_in": "r²SCAN+rVV10", "starting_structure": "a calculated one from the Materials Project"}, "values": {"sites": {"Cs": {"Vzz_1e21_V_per_m2": 0.0}, "Ge": {"Vzz_1e21_V_per_m2": 0.0}, "Br": {"Vzz_1e21_V_per_m2": 29.9, "asymmetry": 0.0, "Vzz_axis": "along ⟨100⟩ (towards a neighbouring Ge)", "isotope": "79Br", "quadrupole_coupling_size_MHz": 224, "highest_NQR_line_MHz": 112}}}, "ground_state": {"method": "r²SCAN+rVV10", "program": "dft", "energy_above_hull_meV_per_atom": 8, "magnetic_order": "none"}, "notes_on_the_results": {"notes": ["Among the atoms of Br, Vzz lies along 3 different directions.", "By Löwdin's projections, Br's p orbital along the axis of Vzz holds 1.57 electrons, and the two across it 1.87 each on average. These counts move charge from anions to cations, so they compare only between sites with like neighbours, and to about 0.03 electron. In our tests such counts followed large changes of a gradient, but not always those of about 10%.", "The remaining notes are on the crystal's structure and ground state.", "The crystal lies 8 meV per atom above another structure of this formula, one from the Materials Project in space group R3m.", "At its size, the gap in r²SCAN+rVV10 is typically 20 to 40% too narrow, by our tests, and can be under half the real one."]}, "run_times": {"this_property": ["r²SCAN+rVV10 single point with electric field gradients (5 atoms, 256 k-points): 6 s on 4 vCPUs (AMD EPYC).", "r²SCAN+rVV10 single point (5 atoms, 256 k-points): 7 s on 4 vCPUs (AMD EPYC).", "Together these used 52 vCPU-seconds."]}}